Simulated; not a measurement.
{"material": "amorphous Sb₂₁As₁₀Se₆₉", "nominal_atomic_percent": {"As": 10.0, "Sb": 21.0, "Se": 69.0}, "how_its_cells_were_made": "A learned potential (a NEP) cooled 6 melts of about 100 atoms (starting temperature 1200 K) at 0.7 K/ps, under 0.3 GPa, and another, PET-MAD, annealed them. VASP, in r²SCAN+rVV10 without spin, then relaxed each glass's atoms and volume at 0 K. The melts were cooled under a load, which was chosen to bring six trial glasses near their measured densities. So fast a quench leaves more disorder than a real glass has, and the composition may really crystallise or unmix.", "cell": "Number 1 of 6. One cell's values scatter about the glass's.", "atoms_in_the_cell": {"As": 10, "Sb": 20, "Se": 67}, "structure": {"method": "A learned potential's quench, last relaxed in r²SCAN+rVV10 by our DFT code.", "cubic_cell_side_angstrom": 14.267, "positions_angstrom": {"As": [[4.5, 8.72, 5.23], [6.38, 13.82, 13.04], [9.16, 13.77, 1.57], [2.54, 1.95, 8.81], [11.99, 0.53, 10.91], [2.81, 4.74, 11.77], [5.75, 1.13, 9.94], [10.32, 6.86, 9.5], [2.52, 3.55, 3.12], [5.71, 5.1, 0.94]], "Sb": [[12.95, 3.95, 13.96], [6.34, 11.55, 8.82], [13.7, 12.16, 3.75], [7.9, 6.48, 12.35], [11.24, 0.49, 4.77], [0.62, 5.26, 9.06], [9.42, 11.95, 10.63], [9.57, 2.92, 13.13], [10.31, 9.83, 3.32], [11.2, 8.51, 14.2], [1.44, 7.62, 3.79], [7.7, 1.89, 6.87], [6.61, 4.91, 4.54], [0.89, 7.73, 14.24], [0.0, 2.48, 5.73], [5.42, 10.06, 12.54], [8.05, 12.96, 5.0], [2.31, 13.56, 6.49], [4.03, 8.35, 9.05], [12.23, 6.07, 6.27]], "Se": [[6.29, 3.1, 8.72], [3.28, 5.05, 9.39], [1.24, 11.8, 13.92], [4.12, 10.7, 7.82], [13.72, 5.31, 1.92], [8.03, 11.84, 2.67], [12.4, 14.06, 2.55], [6.5, 7.53, 0.8], [2.16, 9.28, 5.66], [13.59, 12.15, 12.62], [9.85, 1.29, 8.28], [11.33, 10.83, 1.15], [0.58, 5.6, 11.75], [7.47, 10.46, 6.56], [11.78, 5.05, 8.67], [8.38, 7.39, 2.14], [1.37, 9.43, 1.9], [8.91, 1.02, 3.46], [10.44, 13.65, 12.38], [4.05, 11.79, 11.14], [0.78, 1.99, 3.23], [0.81, 2.41, 14.16], [12.8, 11.74, 8.79], [8.55, 5.36, 10.02], [9.9, 13.2, 8.22], [11.13, 2.43, 0.87], [2.16, 4.17, 0.77], [13.94, 0.26, 12.3], [4.1, 1.58, 11.42], [11.56, 5.92, 2.77], [4.0, 7.08, 3.52], [7.71, 0.42, 11.13], [9.67, 9.7, 7.05], [11.71, 11.16, 5.06], [3.71, 0.45, 1.39], [8.67, 4.13, 5.95], [6.36, 8.87, 10.32], [0.57, 10.68, 9.23], [5.5, 13.96, 7.97], [11.6, 2.87, 11.37], [4.54, 11.74, 3.46], [13.97, 13.51, 6.01], [3.0, 12.98, 12.97], [9.33, 7.37, 7.29], [11.82, 2.96, 4.8], [0.25, 2.66, 9.16], [0.47, 5.08, 5.98], [2.59, 8.56, 12.36], [5.46, 13.23, 5.09], [12.25, 7.99, 3.69], [7.54, 7.42, 4.35], [4.03, 6.7, 12.68], [0.01, 8.38, 9.03], [4.88, 7.04, 6.99], [11.48, 10.42, 10.3], [1.83, 13.9, 9.01], [2.77, 13.14, 2.86], [13.24, 8.42, 6.87], [2.91, 1.82, 6.3], [9.9, 5.45, 13.66], [13.35, 8.96, 12.81], [7.46, 11.7, 13.33], [7.34, 0.79, 0.61], [7.55, 4.21, 2.23], [6.24, 4.28, 13.04], [4.5, 2.15, 2.77], [9.47, 9.0, 12.36]]}}, "density": {"method": "The volume that VASP's r²SCAN+rVV10 gave after the learned potential's quench.", "known_error": "It was about 4% under the measured density in 32 chalcogenide glasses and films.", "g_per_cm3": 4.85}, "thermal_conductivity": {"method": "Calculated by the harmonic theory of Allen and Feldman, in r²SCAN+rVV10 without spin, by our plane-wave PAW DFT code. That relaxed the cell's atoms again at its volume, to 0.003 eV/Å, and found its force constants by perturbation theory, at 300 eV and Γ. They were interpolated to 4×4×4 wavevectors, with the long-ranged forces of the Born charges. A mode's diffusivity sums its couplings to the others by the heat flux, and we gave that sum's delta function a Gaussian's standard deviation of 0.35 meV, which is four spacings of the lower half of the modes. The modes have Bose–Einstein statistics, and the structure is frozen at every temperature. Anharmonicity, the long free paths of sound waves, any electrons' heat and a film's interfaces are left out.", "known_error": "It usually reads low, and it failed its check on changes. For about 35 chalcogenide glasses and films at room temperature, it gave a median of about 0.75 of the measured value, and 0.6 to 1.15 for eight in ten. Most bulk selenides read about 0.7, as did Ge₂Sb₂Te₅, the best-measured film, while one laboratory's films and two Te-rich glasses mostly read high. It followed the changes among bulk Ge–Ga–Se glasses, but among like tellurides it did worse than assuming none. Other temperatures are unchecked, and many such glasses soften or crystallise below 600 K.", "at_300_k_w_per_m_k": 0.171, "along_x_y_and_z_at_300_k_w_per_m_k": [0.164, 0.163, 0.185], "by_temperature_w_per_m_k": {"100 K": 0.156, "150 K": 0.165, "200 K": 0.168, "250 K": 0.17, "300 K": 0.171, "400 K": 0.172, "500 K": 0.172, "600 K": 0.172}}, "run_times": ["r²SCAN+rVV10 relaxation, perturbation theory with a field and Allen–Feldman sums in our DFT code (97 atoms): 998 s on 16 vCPUs (AMD EPYC)."]}